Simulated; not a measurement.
{"formula": "Sc12Fe6Ga", "space_group": "Im-3", "property": "orbital make-up of the electronic states", "method": {"name": "r²SCAN, with Löwdin's projections of the states", "program": "our DFT code", "known_error": "In our tests on 61 crystals, our DFT code and VASP agreed within 0.05 eV on a centre and 1 point on a share nine times in ten, but another choice of orbitals often changes a share by 10 to 60% of itself, and typically moves a centre by 0.1 eV, or by 0.3 for an early metal's d and 0.7 for a metal's p."}, "notes": ["Our DFT code projects the states on free atoms' orbitals, made orthogonal by Löwdin's method, and our own script averages over energy, so counts and shares are approximate.", "A shell's centre is the mean energy of the middle 80% of its filled states, over all its element's atoms, and its marks are the means around their 10% and 90% points. Its count includes its share of the bonds, so a formally empty shell has one too.", "Energies are from the Fermi level, and states are counted down to −12 eV, or −17 for Sc 3d, Ga 4s and Ga 4p. A shell may have gaps between its marks, so its centre is a mean and needn't be a level. Weight in a distant band can pull a mark far out, and the centre too.", "Densities of states are of both spins, and are converged to about 5%, except beside narrow peaks and in dips. Those at the Fermi level are averaged over about 0.1 eV, so beside a steep edge they take in its tail.", "The rest of the states lies in shells that aren't named, such as most elements' outer s, or in no orbital, as between the atoms. Most metals' empty p shells aren't projected on, so their neighbours' counts and shares take in part of that weight.", "The d shell of Sc is wide enough to take in part of the neighbours' states, so its weight in the filled states and at the Fermi level can be too high.", "The remaining notes are on the crystal's structure and ground state.", "r²SCAN puts the magnetic metals Cr, Fe and Co too low in energy beside many of their compounds, so one that has been made can seem unstable, most of all where that element is among its competing phases.", "r²SCAN can give a metal moments that are too large, or that the real one lacks, and can choose the wrong order."], "values": {"filled_shells": {"Sc 3d": {"electrons_per_atom": 1.9, "centre_eV": -1.42, "lower_mark_eV": -3.2, "upper_mark_eV": -0.3}, "Fe 3d": {"electrons_per_atom": 6.9, "centre_eV": -2.3, "lower_mark_eV": -3.7, "upper_mark_eV": -0.9}, "Ga 4s": {"electrons_per_atom": 1.3, "centre_eV": -6.24, "lower_mark_eV": -6.8, "upper_mark_eV": -3.8}, "Ga 4p": {"electrons_per_atom": 3.0, "centre_eV": -1.75, "lower_mark_eV": -3.5, "upper_mark_eV": -0.6}}, "states_at_the_fermi_level_per_eV_per_atom": 0.88, "mean_states_per_eV_per_atom_in_ranges_from_the_fermi_level": {"−1.5 to 0 eV": 1.01, "−0.3 to 0 eV": 0.71, "0 to 0.3 eV": 0.99, "0 to 1.5 eV": 1.21}, "shares_at_the_fermi_level_percent": {"Sc 3d": 58, "Fe 3d": 23, "Ga 4p": 2, "the rest": 18}, "states_at_the_fermi_level_per_eV_per_atom_of_its_element": {"Sc 3d": 0.8, "Fe 3d": 0.64, "Ga 4s": 0.009, "Ga 4p": 0.31}}, "structure": {"cell": {"a": 9.037}, "sites": [["Sc", "24g", 0, 0.1927, 0.2899], ["Fe", "12e", 0.1189, 0, 0.5], ["Ga", "2a", 0, 0, 0]], "relaxed_in": "r²SCAN", "starting_structure": "a calculated one from the Alexandria database"}, "ground_state": {"method": "r²SCAN", "program": "our DFT code", "energy_above_hull_meV_per_atom": 112, "magnetic_order": "ferromagnetic"}, "notes_on_the_results": {"notes": ["Within 1.5 eV of the Fermi level the density of states, per eV and atom and averaged over about 0.1 eV, is highest (1.79) at +1.25 eV. Within 1.5 eV of the Fermi level it is lowest (0.56) at −0.35 eV."]}, "run_times": {"this_property": ["Our DFT code, r²SCAN single point with density of states (19 atoms, 6×6×6 k-mesh, 11×11×11 k-mesh for the density of states, spin-polarised): 92 s on 16 vCPUs (Intel Xeon)."]}}